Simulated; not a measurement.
{"formula": "PtSi", "space_group": "Pnma", "property": "dilute substitutional solute", "of": {"solute": "Zr"}, "method": {"name": "r²SCAN supercell, relaxed in a fixed cell and corrected for its strain", "program": "dft", "known_error": "In pure non-magnetic metals, plain r²SCAN missed 22 measured heats of solution by 0.13 eV on average and up to 0.5, 32 changes of volume by 0.6 Å³ and up to 3.8, with transition metals' the worst, and 18 bindings with a vacancy by 0.07 eV and up to 0.2, and all three heats at saturation were 0.3 to 0.7 eV too high; no compound was checked."}, "notes": ["One atom of Zr took the place of one of Pt or Si in a supercell of 64 atoms that repeats every 10.9 Å, and the atoms were relaxed in the fixed cell. Each of two unlike sites was calculated.", "No site between the atoms was calculated. Each relaxation kept its starting symmetry, so a lower form with less would have been missed. Zero-point motion and the entropy of vibrations are left out.", "The values leave out spin–orbit coupling."], "structure": {"cell": {"a": 5.616, "b": 3.61, "c": 5.95}, "sites": [["Pt", "4c", 0.0069, 0.25, 0.1938], ["Si", "4c", 0.3223, 0.25, 0.9176]], "relaxed_in": "r²SCAN", "starting_structure": "a measured one from the Crystallography Open Database"}, "values": {"replaces": "Pt", "heat_of_solution_from_its_element_eV": -0.5, "chemical_potential_of_the_replaced_atom_for_that_heat_from_its_element_eV": -1.38, "heat_of_solution_at_saturation_eV": 1.83, "change_of_volume_Å3_per_solute_atom": 7.0}, "ground_state": {"method": "r²SCAN", "program": "dft", "energy_above_hull_meV_per_atom": 0, "magnetic_order": "none"}, "notes_on_the_results": {"notes": ["Its heat of solution on Pt is −0.50 eV, counted from ω-Zr (space group P6/mmm, lower in r²SCAN than its usual form), so dissolving it gives off heat. That is for the growth of the host that favours the solute most, with a chemical potential, counted from the element at 0 K, of −1.38 eV for Pt, in equilibrium with elemental Si. It would be −0.30 eV on Si, in the growth that favours each. At saturation the heat on Pt is 1.83 eV, with chemical potentials, counted from the elements at 0 K, of −2.33 eV for Zr and −1.38 eV for Pt, in equilibrium with elemental Si and solid ZrPtSi from the Materials Project. The higher that is, the less dissolves.", "Relaxing moves the nearest atoms: 6 Si by between 0.02 Å inwards and 0.17 Å outwards; 2 Pt by under 0.01 Å on average. By the cell's stress and the host's bulk modulus, each atom of Zr would swell the crystal by 7.0 Å³, or 46% of a mean atom's volume. For the fixed cell's strain, 0.02 eV has been taken off its energy there. The Zr has next to no moment."]}, "run_times": {"this_property": ["Choice of a supercell: 3 s on 16 vCPUs (Intel Xeon).", "r²SCAN single point, 3 runs (8 atoms, 1,152 k-points): 19 to 21 s each on 4 vCPUs (AMD EPYC), summing to 59 s.", "r²SCAN single point, 4 runs (64 atoms): from 47 s (16 k-points, spin-polarised) to 2.8 min (144 k-points) on 16 vCPUs (AMD EPYC), summing to 7.2 min.", "r²SCAN relaxation in a fixed cell, 4 runs (64 atoms, 16 k-points): from 44 s (5 steps) to 74 s (8 steps) on 16 vCPUs (AMD EPYC), summing to 3.8 min.", "Together these used 3.0 vCPU-hours.", "Its runs, timed or not, include those on the perfect crystal, but not any shared ones behind its elements' energies and its competing phases."]}}